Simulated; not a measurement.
{"formula": "La6Mg23Ru", "space_group": "Fm-3m", "property": "plasma frequency and Fermi velocity", "method": {"name": "r²SCAN", "program": "The DFT code and BoltzTraP2 26.3.1", "known_error": "In our tests on 28 metals, its plasma frequencies missed the measured ones by 13% in the median and were mostly too high, most of all in the magnets Fe and FeSn, at 1.7 and 2.6 times the measured."}, "notes": ["BoltzTraP2 interpolated the bands from 511 irreducible k-points. The sums over the Fermi surface are at 300 K, without spin–orbit coupling. The plasma frequency is Drude's, unscreened. All electrons are taken to have one mean free path λ, which isn't calculated. Correlations that make electrons heavier are left out."], "values": {"plasma_frequency_eV": 1.98, "rms_fermi_velocity_1e5_m_per_s": 2.43, "resistivity_times_mean_free_path_1e-16_ohm_m2": 33.1}, "structure": {"cell": {"a": 14.637}, "sites": [["La", "24e", 0.3042, 0, 0], ["Mg", "4a", 0, 0, 0], ["Mg", "24d", 0, 0.25, 0.25], ["Mg", "32f", 0.1213, 0.1213, 0.1213], ["Mg", "32f", 0.3263, 0.3263, 0.3263], ["Ru", "4b", 0.5, 0.5, 0.5]], "relaxed_in": "r²SCAN", "starting_structure": "a calculated one from the Alexandria database"}, "ground_state": {"method": "r²SCAN", "program": "dft", "energy_above_hull_meV_per_atom": 0, "magnetic_order": "none"}, "notes_on_the_results": {"notes": ["On their own k-mesh, these sums have 0.66 states per eV and atom at the Fermi level."]}, "run_times": {"this_property": ["r²SCAN single point with band energies, 11 runs (30 atoms, 4×4×4 k-mesh): from 10 s (bands at 10 k-points) to 3.3 min (bands at 320 k-points) on 16 vCPUs, summing to 18 min.", "BoltzTraP2, band interpolation and Boltzmann transport, 6 runs (30 atoms): from 3 s (11 bands, 10 irreducible k-points) to 11 s (12 bands, 511 irreducible k-points) on 4 vCPUs (Intel Xeon), summing to 29 s.", "Together these used 4.7 vCPU-hours."]}}